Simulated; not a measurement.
{"formula": "Mg6Pt2In", "space_group": "Immm", "property": "optical response and colour of a metal", "method": {"name": "r²SCAN", "program": "dft", "known_error": "In our tests on 21 metals, its reflectance near 633 nm missed the measured one by 4 percentage points in the median, but by 19 to 28 in copper, TiN and AuAl₂, and in an earlier test by 38 in VN."}, "notes": ["The spectrum is that of independent particles, without local fields or spin–orbit coupling. The free electrons' damping isn't calculated, but taken as 0.1 eV. The transitions between bands are smeared by 0.1 eV, and their lifetimes, which would smooth peaks and dips, are left out.", "A reflectance is a flat surface's at normal incidence, and the colour is that of its mirror reflection in daylight. They and ε are means over polarisations. The film is free-standing and has that mean ε, and the sunlight is AM1.5G. The sphere is far smaller than the wavelength, and a value for a range is a mean over photon energy.", "The lowest plasmon is taken as the first energy at which ε₁ rises through zero with an ε₂ under 2, or under 5 if that zero is sharp. The strongest peak of energy loss can lie far higher. Over 8 eV ε₁ often grazes zero, so the plasmon can be many eV wide, and another zero could have counted. Its energy hasn't been tested against measurement."], "values": {"unscreened_plasma_energy_of_free_electrons_eV": 4.31, "least_unscreened_plasma_energy_over_polarisations_eV": 4.16, "polarisation_of_plasmon_and_onset": "none, as they are those of the mean ε", "lowest_plasmon_eV": 10.43, "interband_onset_eV": null, "reflectance_percent": {"450 nm": 68, "550 nm": 76, "633 nm": 77, "650 nm": 77}, "permittivity_at_633_nm": {"ε1": -20, "ε2": 16}, "interband_ε2": {"0.5 eV": 135, "0.75 eV": 59, "1 eV": 49, "1.25 eV": 36, "1.5 eV": 28, "2 eV": 15, "3 eV": 6.9, "5 eV": 3.3}, "plasmonic_quality_−ε1/ε2_at_633_nm": 1.2, "colour_CIELAB": {"L*": 90, "a*": -1, "b*": 6, "C*": 6}, "sunlight_absorbed_by_an_opaque_piece_percent": 23, "daylight_through_a_10_nm_film_percent": 28, "width_of_hyperbolic_range_eV": 0.0, "absorption_of_a_small_sphere_in_water_um2_per_um3": {"400 to 700 nm": 18, "700 to 1350 nm": 2.9}, "mean_interband_ε2_from_800_to_2500_nm": 53}, "structure": {"cell": {"a": 8.426, "b": 8.645, "c": 10.073}, "sites": [["Mg", "8l", 0, 0.1879, 0.1576], ["Mg", "8m", 0.2924, 0, 0.248], ["Mg", "8n", 0.3114, 0.2993, 0], ["Pt", "4e", 0.1812, 0, 0], ["Pt", "4i", 0, 0, 0.3621], ["In", "2b", 0, 0.5, 0.5], ["In", "2d", 0.5, 0, 0.5]], "relaxed_in": "r²SCAN", "starting_structure": "a calculated one from the Alexandria database"}, "ground_state": {"method": "r²SCAN", "program": "dft", "energy_above_hull_meV_per_atom": 61, "magnetic_order": "none"}, "notes_on_the_results": {"notes": ["The free electrons' plasma energy is 4.31 eV (4.3 along a, 4.2 along b and 4.5 along c). With the transitions between bands, the lowest plasmon lies at 10.43 eV, where the mean ε₁ rises through zero and ε₂, with the free electrons' part, is 1.1.", "The mean ε₂ of the transitions between bands is already over 1 at 0.3 eV, the lowest energy that is looked at, so no onset is given. A clear window, in which it stays under 1 just above the plasmon, is looked for only where the plasmon lies under 5 eV.", "At 633 nm, depending on the polarisation, it reflects 74% along a, 79% along b and 79% along c, a contrast of 5 points.", "The absorption of a small sphere of it in water has no strong, clear peak between 0.5 and 5 eV, but rises to 159 μm² per μm³ by 5 eV. The sphere's plasmon needs ε₁ near −3.5 and a small ε₂."]}, "run_times": {"this_property": ["r²SCAN single point with independent-particle optics (18 atoms, 192 k-points, 48-point k-mesh for the optics, 235 bands, k·p interpolation between the k-points): 58 s on 16 vCPUs (Intel Xeon)."]}}